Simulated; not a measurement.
{"formula": "Cs5FeO4", "space_group": "P2_1/c", "property": "effective masses", "method": {"name": "r²SCAN+U+rVV10 without spin–orbit coupling or phonons, as the bare bands' conductivity masses, averaged over each edge's carriers at 300 K", "program": "The DFT code and BoltzTraP2 26.3.1"}, "notes": ["A carrier's mass is the harmonic mean over directions.", "The distance to the next band is the least at one k-point, among the states within 0.1 eV of the edge.", "A density-of-states mass is that of one band with both spins which would hold as many carriers.", "The moments are held in their order, which a real crystal may have lost at 300 K. Another order, even of nearly the same energy, can halve or double a heavy mass.", "Values are capped at 50 mₑ. A heavier mass is only rough, and the interpolation's noise can make it far too light.", "These masses can depend strongly on the U, and with the same U two codes differed by a quarter in one of our tests. Real carriers in such a crystal may hop as small polarons, which are left out.", "Coordinates of k are in the reciprocal axes of the conventional cell.", "The remaining notes are on the crystal's structure and ground state.", "In our tests on oxides, the gap in r²SCAN with a U missed measured ones by 0.5 eV on average, and was about as often too wide as too narrow.", "r²SCAN+U+rVV10 can choose the wrong magnetic order, or give one to a crystal that really has none."], "caution": "Some of these results are doubtful; see the notes after them.", "structure": {"cell": {"a": 11.309, "b": 12.618, "c": 7.189, "beta": 99.65}, "sites": [["Cs", "4e", 0.0037, 0.1399, 0.4234], ["Cs", "4e", 0.1319, 0.0721, 0.9507], ["Cs", "4e", 0.2667, 0.7014, 0.5033], ["Cs", "4e", 0.3525, 0.175, 0.6766], ["Cs", "4e", 0.4955, 0.5762, 0.2475], ["Fe", "4e", 0.2465, 0.5327, 0.8921], ["O", "4e", 0.1102, 0.5975, 0.7453], ["O", "4e", 0.2299, 0.5358, 0.1517], ["O", "4e", 0.258, 0.1135, 0.3215], ["O", "4e", 0.3901, 0.6065, 0.8586]], "relaxed_in": "r²SCAN+U+rVV10 (U = 2.5 eV on Fe)", "starting_structure": "a calculated one from the Materials Project"}, "values": {"electron_mass_mₑ": 0.48, "electron_masses_by_direction_mₑ": {"at 7° from the normal to the ab plane": 0.46, "along b": 0.49, "at 7° from a": 0.5}, "electron_density_of_states_mass_mₑ": 0.34, "effective_density_of_conduction_states_at_300_K_per_cm3": 4.9e+18, "conduction_bottom_at": "Γ", "distance_to_the_next_conduction_band_of_its_spin_eV": 0.43, "distance_to_the_conduction_bottom_of_the_other_spin_eV": 0.04, "hole_mass_mₑ": 39, "hole_masses_by_direction_mₑ": {"along [10−1]": 27, "at 26° from [101]": 28, "along b": "over 50"}, "hole_density_of_states_mass_mₑ": 9.7, "effective_density_of_valence_states_at_300_K_per_cm3": 7.5e+20, "valence_top_at": "zone-boundary point k = (0, 0, 0.5)", "distance_to_the_next_valence_band_of_its_spin_eV": 0.0, "distance_to_the_valence_top_of_the_other_spin_eV": 0.05}, "ground_state": {"method": "r²SCAN+U+rVV10", "program": "dft", "energy_above_hull_meV_per_atom": 0, "magnetic_order": "ferrimagnetic", "kind_of_order_is_decided_in_this_method": false}, "notes_on_the_results": {"notes": ["Holes, whose edge lies at the zone-boundary point k = (0, 0, 0.5): 27.1 mₑ along [10−1], 28.0 at 26° from [101] and 200 along b, with a harmonic mean of 38.6. Their density-of-states mass, that of one band with both spins which would hold as many carriers as all their valleys do, is 9.66 mₑ. At the edge's own wavevector, the next band of its spin lies 0.03 eV lower. Among the states within 0.1 eV of the edge, that vertical distance falls to zero. The other spin's edge lies about 0.05 eV lower.", "The remaining notes are on the crystal's structure and ground state.", "The magnetic order is undecided, since the lowest states are too close to rank with confidence.", "The gap depends on the order: in r²SCAN+U+rVV10 and on the same k-points, another state, with opposed spins and no net moment, has a gap that is 0.06 eV wider."], "on_the_method": {"known_error": "We have no test on magnets or on bands as narrow as its holes', whose masses depend strongly on the functional and the U, and whose real carriers often hop as small polarons."}}, "run_times": {"this_property": ["r²SCAN+U+rVV10 single point with band energies, 7 runs (40 atoms, 48 k-points, spin-polarised): from 76 s (bands at 7 k-points) to 9.9 min (bands at 320 k-points) on 16 vCPUs (AMD EPYC), summing to 44 min.", "BoltzTraP2, band interpolation and Boltzmann transport (40 atoms, 16 bands, 432 irreducible k-points): 16 s on 4 vCPUs (AMD EPYC).", "Together these used 12 vCPU-hours."]}}